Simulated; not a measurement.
{"formula": "Sc6Co5Ga", "space_group": "Immm", "property": "orbital make-up of the electronic states", "method": {"name": "r²SCAN, with Löwdin's projections of the states", "program": "our DFT code", "known_error": "In our tests on 61 crystals, our DFT code and VASP agreed within 0.05 eV on a centre and 1 point on a share nine times in ten, but another choice of orbitals often changes a share by 10 to 60% of itself, and typically moves a centre by 0.1 eV, or by 0.3 for an early metal's d and 0.7 for a metal's p."}, "notes": ["Our DFT code projects the states on free atoms' orbitals, made orthogonal by Löwdin's method, and our own script averages over energy, so counts and shares are approximate.", "A shell's centre is the mean energy of the middle 80% of its filled states, over all its element's atoms, and its marks are the means around their 10% and 90% points. Its count includes its share of the bonds, so a formally empty shell has one too.", "Energies are from the Fermi level, and states are counted down to −12 eV, or −17 for Sc 3d, Ga 4s and Ga 4p. A shell may have gaps between its marks, so its centre is a mean and needn't be a level. Weight in a distant band can pull a mark far out, and the centre too.", "Densities of states are of both spins, and are converged to about 5%, except beside narrow peaks and in dips. Those at the Fermi level are averaged over about 0.1 eV, so beside a steep edge they take in its tail.", "The rest of the states lies in shells that aren't named, such as most elements' outer s, or in no orbital, as between the atoms. Most metals' empty p shells aren't projected on, so their neighbours' counts and shares take in part of that weight.", "The d shell of Sc is wide enough to take in part of the neighbours' states, so its weight in the filled states and at the Fermi level can be too high.", "The remaining notes are on the crystal's structure and ground state.", "r²SCAN puts the magnetic metals Cr, Fe and Co too low in energy beside many of their compounds, so one that has been made can seem unstable, most of all where that element is among its competing phases.", "r²SCAN can give a metal moments that are too large, or that the real one lacks, and can choose the wrong order."], "values": {"filled_shells": {"Sc 3d": {"electrons_per_atom": 2.0, "centre_eV": -1.78, "lower_mark_eV": -3.6, "upper_mark_eV": -0.5}, "Co 3d": {"electrons_per_atom": 7.8, "centre_eV": -1.91, "lower_mark_eV": -3.1, "upper_mark_eV": -0.9}, "Ga 4s": {"electrons_per_atom": 1.3, "centre_eV": -6.64, "lower_mark_eV": -7.6, "upper_mark_eV": -3.3}, "Ga 4p": {"electrons_per_atom": 2.9, "centre_eV": -2.21, "lower_mark_eV": -4.4, "upper_mark_eV": -0.5}}, "states_at_the_fermi_level_per_eV_per_atom": 0.45, "mean_states_per_eV_per_atom_in_ranges_from_the_fermi_level": {"−1.5 to 0 eV": 1.19, "−0.3 to 0 eV": 0.43, "0 to 0.3 eV": 0.58, "0 to 1.5 eV": 0.49}, "shares_at_the_fermi_level_percent": {"Sc 3d": 51, "Co 3d": 20, "Ga 4p": 6, "the rest": 24}, "states_at_the_fermi_level_per_eV_per_atom_of_its_element": {"Sc 3d": 0.45, "Co 3d": 0.21, "Ga 4s": 0.016, "Ga 4p": 0.32}}, "structure": {"cell": {"a": 4.508, "b": 6.43, "c": 13.508}, "sites": [["Sc", "4g", 0, 0.2339, 0], ["Sc", "8l", 0, 0.2576, 0.3282], ["Co", "2b", 0, 0.5, 0.5], ["Co", "4i", 0, 0, 0.1663], ["Co", "4j", 0.5, 0, 0.3376], ["Ga", "2c", 0.5, 0.5, 0]], "relaxed_in": "r²SCAN", "starting_structure": "a calculated one from the Alexandria database"}, "ground_state": {"method": "r²SCAN", "program": "our DFT code", "energy_above_hull_meV_per_atom": 13, "magnetic_order": "ferromagnetic"}, "notes_on_the_results": {"notes": ["Within 1.5 eV of the Fermi level the density of states, per eV and atom and averaged over about 0.1 eV, is highest (2.04) at −1.40 eV. It stays above half of that from −2.38 to −0.68 eV, which reaches beyond those 1.5 eV. Within 1.5 eV of the Fermi level it is lowest (0.31) at +0.65 eV."]}, "run_times": {"this_property": ["Our DFT code, r²SCAN single point with density of states (12 atoms, 8×8×8 k-mesh, 15×15×15 k-mesh for the density of states, spin-polarised): 2.0 min on 16 vCPUs (AMD EPYC)."]}}